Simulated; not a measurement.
{"formula": "La3IrSn3Ge2", "space_group": "P-62m", "property": "band gap", "method": {"name": "HSE06, without phonons or spin–orbit coupling", "program": "dft", "known_error": "In our tests HSE06 closed several narrow gaps, of up to 0.3 eV, and an optical one of 0.75 eV. A zero can also be false where the real crystal has a lower symmetry."}, "structure": {"cell": {"a": 7.735, "c": 4.378}, "sites": [["La", "3f", 0.4047, 0, 0], ["Ir", "1a", 0, 0, 0], ["Sn", "3g", 0.7658, 0, 0.5], ["Ge", "2d", "1/3", "2/3", 0.5]], "relaxed_in": "r²SCAN", "starting_structure": "a calculated one from the Alexandria database"}, "values": {"band_gap_eV": 0.0, "band_gap_with_spin_orbit_eV": null}, "ground_state": {"method": "r²SCAN", "program": "dft", "energy_above_hull_meV_per_atom": 98, "band_gap_eV": 0.0, "band_gap_with_spin_orbit_eV": 0.0, "magnetic_order": "none"}, "notes_on_the_results": {"notes": ["HSE06 with spin–orbit coupling wasn't run, since so plain a metal would have no gap with it either."]}, "run_times": {"this_property": ["HSE06 single point with band energies (9 atoms, 96 k-points, bands at 5 k-points): 51 s on 16 vCPUs (AMD EPYC)."]}}